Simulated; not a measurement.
{"formula": "Re", "space_group": "P6_3/mmc", "property": "relaxed structure and ground state", "method": {"name": "r²SCAN+D4", "program": "dft", "in_general": "The crystal is relaxed with density functional theory in a plane-wave PAW code, using r²SCAN+D4, with spin. That is r²SCAN, a meta-GGA functional, with the D4 correction for dispersion forces. DFT starts from a learned potential's guess (PET-MAD or PET-OMat) where that lies near the starting structure, and from the starting structure too where the guess goes far. A few collinear magnetic orders are tried wherever a moment survives, and the relaxation keeps the starting symmetry unless such an order lowers it. All this is at 0 K, for perfectly ordered crystals, without zero-point energy, spin–orbit coupling or a Hubbard U. D4 adds an attraction between pairs of atoms, whose strength goes by their elements, their numbers of neighbours and their estimated charges, and a term for triples. For many elements the pairs' strength can change abruptly with the number of neighbours, which put steps of up to 40 meV per atom in the energies of their measured crystals as we scaled the cells. Such steps turned up with Be, Na, Mg, K, Ca, Cr, Mn, Fe, Co, Ni, Rb, Sr, Tc, Ru, Pd, In, Sn, Cs, Ba, Eu, Re, Os, Tl and Pb, though seldom with some of them. Smaller ones, of up to about 7 meV per atom, also turned up with some of the other elements, most often Mo and W."}, "notes": ["The dispersion term of r²SCAN+D4 can change abruptly with an atom's number of neighbours. As we scaled measured crystals' cells, this put steps of up to 10 meV per atom in the energies of some with Re. We didn't check this crystal or its elements' references for such a step. One could make its cell and energy wrong."], "structure": {"cell": {"a": 2.753, "c": 4.455}, "sites": [["Re", "2c", "1/3", "2/3", 0.25]], "relaxed_in": "r²SCAN+D4", "starting_structure": "a measured one from the Crystallography Open Database", "before_relaxation": {"space_group": "P6_3/mmc", "cell": {"a": 2.761, "c": 4.458}, "sites": [["Re", "2c", "1/3", "2/3", 0.25]]}}, "values": {"volume_Å3_per_atom": 14.62, "density_g_per_cm3": 21.14, "formation_energy_eV_per_atom": 0.0, "band_gap_eV": 0.0, "magnetic_order": "none"}, "measured": ["Measured at an unlisted temperature: a = 2.761 Å and c = 4.458 Å (Wyckoff, Crystal Structures, volume 1, 1963; COD 9008512). The relaxed volume is 0.7% smaller."], "notes_on_the_results": {"notes": ["Relaxed Re: space group P6_3/mmc, 2 atoms in the primitive cell, 14.62 Å³ per atom, 21.14 g/cm³", "Neighbours: Re has 12 Re (6 at 2.74 and 6 at 2.75 Å) [anticuboctahedron].", "Formation energy: 0.000 eV per atom, from hcp Re (space group P6_3/mmc).", "Magnetism: no moments. No lower state came from starting with parallel spins.", "Band gap (r²SCAN+D4): none, so it is a metal. The density of states at the Fermi level, averaged over about 0.1 eV, is 0.71 per eV per atom."]}, "run_times": {"this_calculation": ["r²SCAN+D4 single point, 3 runs (2 atoms): from 3 s (2,250 k-points, light settings) to 9 s (2,250 k-points, spin-polarised, light settings) on 4 vCPUs, summing to 19 s.", "r²SCAN+D4 relaxation, 2 runs (2 atoms): 13 s (3,564 k-points, 5 steps) and 21 s (8,640 k-points, 4 steps) on 4 vCPUs (AMD EPYC).", "r²SCAN+D4 single point with band energies (2 atoms, 1,764 k-points, bands at 502 k-points): 5 s on 4 vCPUs (AMD EPYC).", "Together these used 3.9 vCPU-minutes."]}}